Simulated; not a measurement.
{"material": "amorphous SiO₂/largely crystalline HfO₂ with an oxide layer of 75% Gd and 25% In", "family": "dipole layers between amorphous silica and largely crystalline hafnia", "design": {"dopant": "Gd", "codopant": "In", "share": 25}, "added_cations_1e14_per_cm2": {"Gd": 5.44, "In": 1.81}, "method": "Learned potentials made this structure. NEP89 quenched the two films, and PET-MAD relaxed them, and then, with every mass set to 25 u, melted the middle of the stack at 5000 K, held it at 3200 K for 4.5 ps, cooled it to 1400 K in 9 ps and then to 100 K, and relaxed it. r²SCAN in VASP at 420 eV (PAW, Γ point, dipole correction) then relaxed it for up to 12 steps, towards 0.12 eV/Å. Atoms tagged 0 stayed where the potentials put them, and those tagged 2 moved as one body. A threshold shift is the vacuum step of a blank, which is the same stack with a layer of HfO₂, less this stack's. The learned potential is poor for open 4f shells, so it melted Y in place of Gd, and only the DFT relaxation tells the two apart. There Gd is trivalent, with its 4f electrons held in the core, so their levels are left out of the gap. Our DFT code has no PAW file of Eu, Gd or Yb with 4f in the core, so VASP calculated these cells. The undoped ones are our DFT code's.", "check_against_measurements": "This method missed its check: for six elements, differences between mean shifts were 0.32 V off, where 0.25 was allowed and predicting no change gives 0.44. That supports a large change's direction, and not its size. The other quantities are unchecked. Measured with Gd alone, in other stacks: about −0.35 V from a cap of unknown dose, though +0.11 V without the gate's silicon overlayer (Caraveo-Frescas et al., Applied Physics Letters, 2012). No measured shift was compared for In.", "limits": "There is no silicon channel, gate metal or fixed charge, and the layer was put at the interface by hand. The potentials have no explicit long-range electrostatics. PET-MAD's energies favour large dipoles more than r²SCAN's do, so it probably exaggerates differences between layers. The slab's free faces can set its gap. The melt's height is fixed by an assumed volume for each oxide, which the added thickness mostly repeats.", "note": "This is one small glass. Its step scatters from glass to glass by 0.6 to 1.2 V, depending on the layer, so only the mean of many is a prediction. A state's shares are of its weight inside VASP's PAW spheres, and another division would give other shares.", "zero_of_the_shifts": "The blank only adds HfO₂ to HfO₂, which should shift nothing, yet its vacuum step lies 0.26 ± 0.05 V from that of the stack with no layer, for an unknown cause. So the zero of these shifts is unsure by about that much, and those from the blank were mostly more negative than the measured ones.", "threshold_shift_of_all_cells_V": {"mean": -0.324, "standard_error": 0.075, "cells": 127, "mean_from_the_stack_with_no_layer": -0.064}, "r2SCAN": {"vacuum_step_hafnia_less_silica_eV": -1.833, "slab_gap_eV": 3.983, "highest_filled_state_shares": {"Si": 0.0, "O": 0.87, "Hf": 0.03, "In": 0.0, "Gd": 0.1}, "lowest_empty_state_shares": {"Si": 0.02, "O": 0.39, "Hf": 0.1, "In": 0.37, "Gd": 0.13}, "threshold_shift_V": -0.085, "largest_force_left_eV_per_angstrom": 0.189, "dopants": {"Gd": {"effective_coordination_number": 5.58, "oxygen_bond_angstrom": 2.304, "share_of_its_oxygens_on_Si": 0.21, "share_of_its_oxygens_on_Hf": 0.86}, "In": {"effective_coordination_number": 3.92, "oxygen_bond_angstrom": 2.06, "share_of_its_oxygens_on_Si": 0.62, "share_of_its_oxygens_on_Hf": 0.38}}, "Si_O_Si_bridges": 42, "oxygens_on_one_Si": 12, "O_O_bonds": 0}, "structure_from_the_learned_potentials": {"cell_angstrom": [10.5, 10.5, 29.0], "elements": "Si Si O O Si O Si O O O O O Si O O O Si O O O O Si O O Si O O O O O Si O O O O O O Si O O Si O O O Si O O O O O O Si O Si O O O Si O Si Si O Si Si Si Si Si O Si O Si O O O O Hf O Hf O O Hf O O Hf Hf Hf O Hf Hf O Hf O O O O O O O O Hf Hf O O O Hf Hf O Hf O O O O O Hf O O Hf Hf O O O Hf O O O O O Hf O O O Hf Hf O O O O Hf Hf Hf O O O O In O O O O O Gd O Gd Gd O O O Gd O O O In Gd Gd", "tags": "11101100101010010100111100111001100011101110011100100000011110100000011022212222111112112111122221212221221222112112221111211121112221221121212111111111111111111111", "positions_angstrom": [[10.007, 8.054, 14.161], [10.329, 4.163, 11.49], [9.539, 7.493, 9.99], [8.092, 8.083, 7.702], [0.17, 2.731, 9.018], [9.807, 7.762, 12.595], [3.524, 4.917, 7.728], [3.116, 3.634, 6.783], [9.756, 9.848, 11.072], [4.098, 6.416, 5.236], [4.828, 7.586, 13.323], [0.769, 2.7, 5.807], [1.98, 9.992, 14.349], [2.774, 8.664, 6.206], [2.64, 6.227, 7.369], [5.29, 9.541, 10.038], [5.498, 5.743, 5.868], [0.465, 4.045, 9.954], [1.29, 6.825, 5.28], [4.812, 10.078, 5.8], [4.051, 5.756, 11.676], [4.622, 4.615, 10.663], [9.956, 6.666, 15.033], [3.212, 0.633, 10.684], [6.309, 0.128, 5.994], [5.06, 5.32, 7.375], [6.182, 4.908, 10.31], [5.419, 5.154, 13.947], [3.647, 4.557, 9.336], [6.863, 2.955, 7.437], [2.055, 2.389, 6.763], [5.137, 1.6, 9.197], [8.781, 8.956, 14.664], [10.346, 6.828, 7.621], [1.585, 2.335, 8.321], [8.13, 5.674, 8.715], [1.378, 0.526, 13.274], [6.496, 9.691, 11.085], [3.473, 9.656, 13.892], [6.619, 6.899, 5.812], [8.986, 0.775, 10.889], [9.946, 1.532, 9.82], [0.217, 5.144, 12.721], [3.594, 10.123, 8.235], [2.75, 7.057, 5.975], [8.74, 4.423, 11.091], [7.473, 2.765, 9.594], [7.458, 0.34, 10.368], [6.418, 1.572, 5.235], [9.166, 7.465, 5.38], [8.736, 1.44, 12.302], [3.431, 10.082, 6.629], [10.021, 4.987, 5.87], [7.791, 7.989, 6.095], [2.642, 0.963, 6.265], [6.151, 4.342, 5.261], [6.517, 0.387, 7.579], [4.254, 6.076, 13.274], [0.966, 8.728, 14.524], [4.267, 0.244, 9.561], [5.001, 9.139, 13.69], [9.66, 3.036, 7.79], [7.668, 4.417, 9.815], [9.029, 7.041, 8.541], [10.364, 6.546, 6.01], [6.956, 3.012, 5.804], [6.589, 1.735, 8.464], [8.534, 3.008, 5.408], [9.867, 3.431, 6.215], [0.547, 2.782, 12.072], [9.138, 8.381, 11.263], [7.341, 9.453, 5.542], [5.934, 7.399, 23.759], [8.326, 9.148, 21.752], [3.126, 0.398, 23.707], [2.797, 9.181, 19.371], [5.605, 2.149, 21.948], [9.743, 0.395, 22.237], [5.933, 0.399, 23.759], [3.077, 9.15, 21.75], [2.745, 2.243, 15.833], [9.631, 1.091, 15.535], [9.181, 3.932, 19.979], [8.232, 1.964, 19.679], [5.348, 3.96, 18.158], [7.078, 9.148, 23.337], [2.809, 5.874, 14.046], [8.054, 2.3, 16.055], [4.492, 7.399, 22.232], [1.464, 4.281, 19.308], [8.488, 9.186, 19.642], [9.399, 3.942, 15.915], [1.799, 7.294, 19.472], [5.605, 5.648, 21.947], [3.076, 2.15, 21.75], [0.684, 0.396, 23.763], [3.076, 5.652, 21.75], [1.358, 2.404, 17.424], [8.374, 3.9, 23.711], [8.282, 5.842, 19.689], [1.83, 5.646, 23.337], [5.933, 3.9, 23.761], [0.354, 9.147, 21.949], [9.2, 5.708, 17.885], [7.079, 5.648, 23.338], [1.829, 2.146, 23.337], [9.607, 7.404, 20.048], [7.078, 2.148, 23.338], [0.684, 3.897, 23.765], [3.125, 3.899, 23.705], [6.439, 2.543, 19.031], [4.304, 7.308, 20.119], [8.326, 2.15, 21.753], [2.92, 5.652, 19.661], [4.496, 9.033, 18.109], [3.126, 7.399, 23.708], [9.742, 7.396, 22.238], [4.493, 3.9, 22.233], [9.569, 0.411, 20.116], [6.677, 3.907, 16.612], [9.23, 2.215, 17.957], [0.03, 3.95, 17.784], [0.354, 5.647, 21.951], [1.62, 9.009, 17.622], [3.914, 2.199, 14.196], [1.412, 3.234, 14.705], [0.353, 2.147, 21.952], [1.035, 5.197, 14.599], [1.637, 0.33, 19.331], [9.173, 9.128, 17.678], [0.686, 7.396, 23.762], [1.83, 9.145, 23.336], [9.742, 3.896, 22.238], [5.856, 9.332, 15.024], [8.375, 7.399, 23.712], [8.375, 0.397, 23.71], [4.126, 0.424, 20.045], [5.495, 7.281, 18.445], [4.493, 0.4, 22.234], [7.506, 9.258, 16.091], [5.604, 9.15, 21.946], [7.092, 7.713, 19.594], [8.326, 5.651, 21.752], [7.136, 0.135, 19.507], [5.616, 3.167, 13.456], [4.066, 2.385, 17.477], [6.88, 7.453, 16.797], [4.184, 3.931, 20.01], [5.765, 9.999, 12.518], [1.125, 5.356, 16.712], [0.365, 0.326, 17.461], [4.525, 3.253, 11.604], [2.677, 1.986, 12.156], [7.935, 5.585, 15.986], [4.145, 5.714, 17.976], [6.534, 5.409, 18.896], [7.324, 2.586, 14.282], [0.399, 7.31, 17.777], [7.05, 0.614, 16.728], [2.071, 0.374, 15.75], [7.503, 8.436, 11.344], [10.181, 1.731, 13.682], [5.418, 0.582, 18.32], [2.602, 2.224, 19.549]]}, "structure_after_r2SCAN": {"cell_angstrom": [10.5, 10.5, 29.0], "elements": "Si Si O O Si O Si O O O O O Si O O O Si O O O O Si O O Si O O O O O Si O O O O O O Si O O Si O O O Si O O O O O O Si O Si O O O Si O Si Si O Si Si Si Si Si O Si O Si O O O O Hf O Hf O O Hf O O Hf Hf Hf O Hf Hf O Hf O O O O O O O O Hf Hf O O O Hf Hf O Hf O O O O O Hf O O Hf Hf O O O Hf O O O O O Hf O O O Hf Hf O O O O Hf Hf Hf O O O O In O O O O O Gd O Gd Gd O O O Gd O O O In Gd Gd", "tags": "11101100101010010100111100111001100011101110011100100000011110100000011022212222111112112111122221212221221222112112221111211121112221221121212111111111111111111111", "positions_angstrom": [[9.995, 8.38, 14.023], [10.318, 4.408, 11.399], [9.511, 7.387, 10.02], [8.092, 8.083, 7.702], [0.202, 2.849, 8.998], [9.928, 8.147, 12.449], [3.524, 4.917, 7.728], [3.116, 3.634, 6.783], [9.732, 9.888, 10.505], [4.098, 6.416, 5.236], [4.95, 7.877, 13.245], [0.769, 2.7, 5.807], [1.956, 10.279, 14.236], [2.774, 8.664, 6.206], [2.64, 6.227, 7.369], [5.223, 9.613, 10.035], [5.498, 5.743, 5.868], [0.497, 4.195, 9.886], [1.29, 6.825, 5.28], [4.812, 10.078, 5.8], [4.127, 6.007, 11.607], [4.625, 4.8, 10.631], [9.924, 6.963, 14.826], [3.157, 0.771, 10.651], [6.309, 0.128, 5.994], [5.06, 5.32, 7.375], [6.18, 5.041, 10.279], [5.499, 5.43, 13.881], [3.618, 4.64, 9.346], [6.863, 2.955, 7.437], [2.055, 2.389, 6.763], [5.096, 1.657, 9.142], [8.718, 9.252, 14.447], [10.346, 6.828, 7.621], [1.585, 2.335, 8.321], [8.13, 5.674, 8.715], [1.291, 0.767, 13.154], [6.484, 9.858, 10.984], [3.415, 9.879, 13.713], [6.619, 6.899, 5.812], [8.939, 0.8, 10.649], [9.973, 1.732, 9.869], [0.32, 5.47, 12.511], [3.594, 10.123, 8.235], [2.75, 7.057, 5.975], [8.72, 4.558, 11.073], [7.444, 2.85, 9.606], [7.393, 0.456, 10.072], [6.418, 1.572, 5.235], [9.166, 7.465, 5.38], [8.614, 1.109, 12.168], [3.431, 10.082, 6.629], [10.021, 4.987, 5.87], [7.791, 7.989, 6.095], [2.642, 0.963, 6.265], [6.151, 4.342, 5.261], [6.517, 0.387, 7.579], [4.345, 6.375, 13.19], [0.922, 9.038, 14.509], [4.212, 0.322, 9.543], [4.984, 9.454, 13.575], [9.66, 3.036, 7.79], [7.641, 4.484, 9.804], [9.029, 7.041, 8.541], [10.364, 6.546, 6.01], [6.956, 3.012, 5.804], [6.589, 1.735, 8.464], [8.534, 3.008, 5.408], [9.867, 3.431, 6.215], [0.383, 3.012, 12.06], [9.155, 8.514, 11.093], [7.341, 9.453, 5.542], [5.877, 7.78, 23.468], [8.269, 9.529, 21.461], [3.07, 0.78, 23.416], [2.772, 9.536, 19.141], [5.548, 2.53, 21.657], [9.686, 0.776, 21.946], [5.876, 0.781, 23.469], [3.02, 9.531, 21.459], [2.719, 2.578, 15.644], [9.587, 1.372, 15.382], [9.132, 4.31, 19.728], [8.153, 2.334, 19.419], [5.31, 4.334, 17.92], [7.021, 9.529, 23.046], [2.888, 6.241, 13.942], [8.072, 2.659, 15.86], [4.435, 7.78, 21.942], [1.417, 4.695, 19.049], [8.402, 9.555, 19.382], [9.406, 4.282, 15.69], [1.764, 7.663, 19.242], [5.548, 6.029, 21.656], [3.019, 2.531, 21.459], [0.628, 0.777, 23.472], [3.019, 6.033, 21.46], [1.293, 2.777, 17.196], [8.318, 4.281, 23.42], [8.224, 6.217, 19.404], [1.773, 6.027, 23.047], [5.877, 4.281, 23.47], [0.298, 9.529, 21.659], [9.128, 6.04, 17.626], [7.022, 6.029, 23.047], [1.772, 2.528, 23.046], [9.542, 7.779, 19.768], [7.022, 2.529, 23.047], [0.627, 4.278, 23.474], [3.068, 4.28, 23.415], [6.373, 2.924, 18.804], [4.272, 7.675, 19.842], [8.269, 2.531, 21.462], [2.886, 6.037, 19.387], [4.437, 9.368, 17.85], [3.069, 7.78, 23.418], [9.685, 7.778, 21.947], [4.436, 4.281, 21.942], [9.504, 0.78, 19.821], [6.641, 4.18, 16.364], [9.162, 2.625, 17.724], [-0.023, 4.337, 17.541], [0.297, 6.028, 21.66], [1.599, 9.387, 17.435], [3.976, 2.395, 14.104], [1.565, 3.662, 14.493], [0.296, 2.528, 21.662], [1.095, 5.561, 14.398], [1.614, 0.677, 19.165], [9.087, 9.477, 17.431], [0.629, 7.778, 23.471], [1.774, 9.527, 23.046], [9.685, 4.278, 21.948], [5.771, 9.763, 14.931], [8.318, 7.78, 23.421], [8.318, 0.778, 23.419], [4.107, 0.774, 19.79], [5.44, 7.634, 18.145], [4.436, 0.781, 21.944], [7.494, 9.62, 15.887], [5.547, 9.531, 21.656], [7.036, 8.082, 19.29], [8.269, 6.032, 21.462], [7.083, 0.511, 19.2], [5.662, 3.402, 13.379], [4.007, 2.79, 17.26], [6.833, 7.807, 16.529], [4.158, 4.339, 19.751], [5.79, 10.282, 12.407], [1.097, 5.723, 16.493], [0.308, 0.689, 17.312], [4.512, 3.464, 11.588], [2.62, 2.234, 12.046], [7.838, 5.906, 15.626], [4.104, 6.079, 17.697], [6.485, 5.783, 18.609], [7.537, 2.997, 13.988], [0.339, 7.673, 17.526], [7.061, 0.998, 16.477], [2.085, 0.704, 15.597], [7.529, 8.641, 11.275], [9.943, 1.84, 13.456], [5.338, 0.943, 17.984], [2.55, 2.616, 19.281]]}, "run_times": ["melt and quench of 2 cells with the learned potential PET-MAD, 64 runs (164 atoms): 2,525 to 8,018 s each on 4 vCPUs (AMD EPYC, Intel Xeon).", "r²SCAN relaxation in VASP, 128 runs (164 atoms): 1,011 to 12,956 s each on 16 vCPUs (AMD EPYC, Intel Xeon).", "HSE06 single point in VASP, 4 runs (164 atoms): 1,352 to 2,880 s each on 16 vCPUs (AMD EPYC)."]}